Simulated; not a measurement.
{"formula": "Zn3(VO)2(PO4)4", "space_group": "Fmm2", "property": "elastic stiffness", "method": {"name": "r²SCAN, from the stresses under small strains with the atoms relaxed, at 0 K", "program": "dft", "known_error": "In our tests of r²SCAN on semiconductors and insulators without moments, the bulk modulus was typically 6% from the measured one (167 crystals), and the shear modulus 4%, mostly too high (57)."}, "notes": ["The remaining notes are on the crystal's structure and ground state.", "The gap in r²SCAN is typically 20 to 30% too narrow, by our tests."], "caution": "Some of these results are doubtful; see the notes after them.", "structure": {"cell": {"a": 12.156, "b": 12.318, "c": 9.282}, "sites": [["Zn", "4a", 0, 0, 0], ["Zn", "8c", 0, 0.1189, 0.3936], ["V", "8b", 0.25, 0.25, 0.2121], ["P", "8c", 0, 0.1889, 0.7411], ["P", "8d", 0.1954, 0, 0.2383], ["O", "8b", 0.25, 0.25, 0.0437], ["O", "8c", 0, 0.1161, 0.8673], ["O", "8c", 0, 0.1416, 0.5935], ["O", "8d", 0.1109, 0, 0.3637], ["O", "8d", 0.1398, 0, 0.0939], ["O", "16e", 0.0985, 0.2274, 0.2623], ["O", "16e", 0.2318, 0.1027, 0.7586]], "relaxed_in": "r²SCAN", "starting_structure": "a calculated one from the Materials Project"}, "values": {"bulk_modulus_GPa": null, "shear_modulus_GPa": null, "young_modulus_GPa": null, "poisson_ratio": null, "elastically_stable": null, "elastic_constants_GPa": null, "density_g_per_cm3": 3.39}, "ground_state": {"method": "r²SCAN", "program": "dft", "energy_above_hull_meV_per_atom": 48, "magnetic_order": "none"}, "notes_on_the_results": {"notes": ["A strain of about 1% moves atoms by up to 0.31 Å, too far for the stresses to be taken as linear in it, so there are no reliable elastic constants. The crystal is very soft along that motion, or unstable. Atoms of the site O2, counting that element's sites in the structure's order, move furthest, one of them roughly along [01−1], under the strain ε₄ = −1.5%, ε₅ = +1.5% (x along a and y in the plane of a and b).", "A linear fit to the stresses all the same gives, in GPa, C₁₁ = 168, C₁₂ = 33.0, C₁₃ = 18.7, C₂₂ = 177, C₂₃ = 22.8, C₃₃ = 62.5, C₄₄ = 9.5, C₅₅ = 5.5, C₆₆ = 16.5 (atoms relaxed under strains of about 1%, x along a and y in the plane of a and b). Hill's mean of those gives a bulk modulus of 55.1 GPa and a shear modulus of 20.6 GPa. These numbers may be far off, and don't count as results.", "The remaining notes are on the crystal's structure and ground state.", "The crystal's relaxation began in space group Cm with 27 atoms in the primitive cell, and ended within 0.03 Å of the higher symmetry of space group Fmm2."]}, "run_times": {"this_property": ["r²SCAN relaxation in a fixed cell for the elastic constants, 8 runs (27 atoms, 60 k-points): from 44 s (6 steps) to 2.4 min (15 steps) on 16 vCPUs (Intel Xeon), summing to 10 min."]}}